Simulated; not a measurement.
{"formula": "TbH2Br", "space_group": "R-3m", "property": "electronic permittivity and Born charges", "method": {"name": "HSE06 perturbation theory, with the ions held, on the structure from r²SCAN+rVV10", "program": "our DFT code", "known_error": "In our tests of HSE06 on 19 crystals without moments, the electronic permittivity was typically 2% from the measured one, and at worst 35% too low, but no tested crystal had 4f in the core."}, "notes": ["The indices and the reflectance, at normal incidence, hold well below the gap and above the vibrations, and the polarisability is by Clausius and Mossotti's relation. A single permittivity is a mean over directions, and the single index and the reflectance follow from the mean electronic permittivity. The principal indices are listed lowest first, and the birefringence is their spread.", "Tensors have x along a and y in the plane of a and b, and a Born tensor is that of the atom at its site's listed position, with a row for each direction of the field. An element's sites are numbered in the structure's order.", "The structure's stability wasn't tested in HSE06.", "The remaining notes are on the crystal's structure and ground state.", "Tb is calculated as trivalent, with its 4f electrons held in the core, so their moment and levels are left out. Its PAW file is pslibrary's, regenerated with an added f projector that was set by agreement with VASP.", "The gap in r²SCAN+rVV10 is typically 20 to 30% too narrow, by our tests."], "caution": "Some of these results are doubtful; see the notes after them.", "values": {"electronic_permittivity": 4.93, "refractive_index": 2.22, "principal_refractive_indices": [2.02, 2.314, 2.314], "birefringence": 0.294, "reflectance_below_the_gap": 0.144, "electronic_polarisability_Å3_per_formula_unit": 8.49, "electronic_permittivity_tensor": [[5.35, 0, 0], [0, 5.35, 0], [0, 0, 4.08]], "born_charges_e": [{"site": "Tb", "mean": 3.16, "tensor": [[3.7, 0, 0], [0, 3.7, 0], [0, 0, 2.08]]}, {"site": "H1", "mean": -1.06, "tensor": [[-1.16, 0, 0], [0, -1.16, 0], [0, 0, -0.85]]}, {"site": "H2", "mean": -1.06, "tensor": [[-1.41, 0, 0], [0, -1.41, 0], [0, 0, -0.35]]}, {"site": "Br", "mean": -1.04, "tensor": [[-1.13, 0, 0], [0, -1.13, 0], [0, 0, -0.88]]}]}, "structure": {"cell": {"a": 3.755, "c": 30.834}, "sites": [["Tb", "6c", 0, 0, 0.1146], ["H", "6c", 0, 0, 0.1867], ["H", "6c", 0, 0, 0.4544], ["Br", "6c", 0, 0, 0.2816]], "relaxed_in": "r²SCAN+rVV10", "starting_structure": "a calculated one from the Materials Project"}, "ground_state": {"method": "r²SCAN+rVV10", "program": "our DFT code", "energy_above_hull_meV_per_atom": 0, "magnetic_order_without_4f_moments": "none"}, "notes_on_the_results": {"notes": ["The field's k-mesh was a little too coarse. So HSE06's response is corrected by two thirds of the change that r²SCAN shows from that mesh to a converged one, since HSE06's electronic permittivity changed by about that share in our tests. Uncorrected, the mean electronic permittivity is 4.87."]}, "run_times": {"this_property": ["Our DFT code, HSE06 single point (8 atoms, 49 k-points): 19 s on 16 vCPUs (AMD EPYC).", "Our DFT code, HSE06 DFPT permittivity and Born charges with their ground state (8 atoms, 49 k-points): 4.9 min on 16 vCPUs (AMD EPYC).", "Our DFT code, r²SCAN DFPT permittivity and Born charges with their ground state (8 atoms, 49 k-points): 33 s on 4 vCPUs (AMD EPYC).", "Our DFT code, r²SCAN DFPT permittivity and Born charges with their ground state (8 atoms, 144 k-points, 2,496-point k-mesh for the field's response in a reduced basis): 3.2 min on 16 vCPUs (AMD EPYC).", "Together these used 2.3 vCPU-hours."]}}